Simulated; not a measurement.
{"formula": "FeF2", "space_group": "P4_2/mnm", "property": "relaxed structure and ground state", "method": {"name": "rVV10", "program": "VASP 6.6.1", "in_general": "The crystal is relaxed with density functional theory in VASP, a plane-wave PAW code, using rVV10, a nonlocal van der Waals functional, with spin. DFT starts from a learned potential's guess (PET-MAD or PET-OMat) where that lies near the starting structure, and from the starting structure too where the guess goes far. A few collinear magnetic orders are tried wherever a moment survives, and the relaxation keeps the starting symmetry unless such an order lowers it. All this is at 0 K, for perfectly ordered crystals, without zero-point energy, spin–orbit coupling or a Hubbard U. VASP gives the energies, forces and stresses, and our own optimiser moves the atoms and the cell, with the stress corrected for the finite cutoff.", "caveats": ["This functional's exchange is a GGA's, which makes a magnetic insulator's gap far too narrow, or closes it. In our test rev-vdW-DF2 gave NiCl₂ 1.0 eV, where HSE06 gave 4.2."]}, "notes": ["This functional's exchange is a GGA's, which makes a magnetic insulator's gap far too narrow, or closes it. In our test rev-vdW-DF2 gave NiCl₂ 1.0 eV, where HSE06 gave 4.2."], "structure": {"cell": {"a": 4.693, "c": 3.366}, "sites": [["Fe", "2a", 0, 0, 0], ["F", "4f", 0.2999, 0.2999, 0]], "relaxed_in": "rVV10", "starting_structure": "a measured one from the Crystallography Open Database", "before_relaxation": {"space_group": "P4_2/mnm", "cell": {"a": 4.695, "c": 3.31}, "sites": [["Fe", "2a", 0, 0, 0], ["F", "4f", 0.301, 0.301, 0]]}}, "values": {"volume_Å3_per_atom": 12.35, "density_g_per_cm3": 4.2, "formation_energy_eV_per_atom": -2.057, "band_gap_eV": 0.52, "least_direct_gap_eV": 0.53, "magnetic_order": "antiferromagnetic", "net_spin_moment_μB_per_formula_unit": 0.0, "largest_atomic_spin_moment_μB": 3.29}, "measured": ["Measured at an unlisted temperature: a = 4.695 Å and c = 3.310 Å (Baur and Khan, Acta Crystallographica B, 1971; COD 9007536). The relaxed volume is 1.6% larger. In the measured cell, the relaxed fractional coordinates put every atom within 0.01 Å of its measured place."], "notes_on_the_results": {"notes": ["Relaxed FeF₂: space group P4_2/mnm, 6 atoms in the primitive cell, 12.35 Å³ per atom, 4.20 g/cm³", "Neighbours: Fe has 6 F (2 at 1.99 and 4 at 2.14 Å) [FeF₆ octahedron, angles 77 to 103°]. F has 3 Fe (1 at 1.99 and 2 at 2.14 Å). The shortest Fe–Fe distance is 3.37 Å.", "Formation energy: −2.057 eV per atom, from ferromagnetic bcc Fe (space group Im-3m) and F₂ molecules.", "Magnetism: antiferromagnetic, with no net moment. Spins are parallel out to 3.37 Å, and opposed in all of the Fe–Fe pairs at 3.72 Å and in none at 4.69 Å. The spins form alternating (100) layers, 2.3 Å apart. The moments within atomic spheres, whose radii are about 0.4 of each atom's shortest bond and so grow with it, are Fe ±3.29 μB.", "This is the lowest state found from nine collinear starts. On the structure relaxed from parallel spins, rougher runs with fewer k-points give the states these energies in meV per Fe, by the share of Fe–Fe pairs that are opposed: this order (none at 3.39 Å, all at 3.73 Å and none at 4.70 Å), −59; none at 3.39 Å, half at 3.73 Å and all at 4.70 Å, −33; all at 3.39 Å, half at 3.73 Å and all at 4.70 Å, −31; all at 3.39 Å, half at 3.73 Å and half at 4.70 Å, −31; parallel, 0. With each relaxed and with the full k-points, this state lies 61 meV per Fe below parallel spins. The list leaves out further states, from −31 up.", "Band gap (rVV10): 0.52 eV, indirect, from a point near k = (0.5, 0.5, 0.33) to A. The least direct gap is 0.53 eV, at A. Here k is in the reciprocal axes of the conventional cell."]}, "run_times": {"this_calculation": ["VASP, rVV10 single point, 13 runs: from 16 s (6 atoms, 175 k-points, light settings) to 1.9 min (12 atoms, 64 k-points, spin-polarised, light settings) on 16 vCPUs, summing to 13 min.", "VASP, rVV10 single point (24 atoms, 32 k-points, spin-polarised, light settings): 2.2 min on 32 vCPUs (AMD EPYC).", "The learned potential PET-OMat, finite-difference Hessian to precondition DFT's relaxation, 2 runs (6 atoms): 9 s each on 4 vCPUs (AMD EPYC).", "VASP, rVV10 relaxation, 2 runs (6 atoms, 175 k-points, spin-polarised): 98 s (3 steps) and 1.8 min (4 steps) on 16 vCPUs.", "VASP, rVV10 single point with band energies (6 atoms, 250 k-points, bands at 315 k-points, spin-polarised): 3.0 min on 16 vCPUs (AMD EPYC).", "Together these used 6.5 vCPU-hours."]}}